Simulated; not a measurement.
{"formula": "LaOCl", "space_group": "P4/nmm", "property": "relaxed structure and ground state", "method": {"name": "r²SCANh", "program": "dft", "in_general": "The crystal is relaxed with density functional theory in a plane-wave PAW code, using r²SCANh, a hybrid of r²SCAN with a tenth of exact exchange, with spin. DFT starts from a learned potential's guess (PET-MAD or PET-OMat) where that lies near the starting structure, and from the starting structure too where the guess goes far. A few collinear magnetic orders are tried wherever a moment survives, and the relaxation keeps the starting symmetry unless such an order lowers it. All this is at 0 K, for perfectly ordered crystals, without zero-point energy, spin–orbit coupling, a Hubbard U or long-range dispersion forces. Here r²SCAN relaxes each crystal first and searches its magnetic orders. r²SCANh then relaxes it again on a coarser k-mesh, and its energy is corrected to the usual mesh by the change that r²SCAN shows between the two. That leaves an error of about 2 meV per atom in an insulator, and up to 20 in a metal. Where both functionals give a crystal no moments and a gap of over 0.15 eV, and r²SCAN shows that the coarser mesh displaces its structure, that is corrected in the same way."}, "values": {"volume_Å3_per_atom": 19.58, "density_g_per_cm3": 5.38, "formation_energy_eV_per_atom": -3.548, "band_gap_eV": 5.48, "least_direct_gap_eV": 5.48, "magnetic_order": "none"}, "structure": {"origin_choice": 2, "cell": {"a": 4.115, "c": 6.937}, "sites": [["La", "2c", 0.25, 0.25, 0.1741], ["O", "2a", 0.75, 0.25, 0], ["Cl", "2c", 0.25, 0.25, 0.6313]], "relaxed_in": "r²SCANh", "starting_structure": "a measured one from the Crystallography Open Database", "before_relaxation": {"space_group": "P4/nmm", "origin_choice": 2, "cell": {"a": 4.12, "c": 6.883}, "sites": [["La", "2c", 0.25, 0.25, 0.1756], ["O", "2a", 0.75, 0.25, 0], ["Cl", "2c", 0.25, 0.25, 0.6299]]}}, "measured": ["Measured at 293 K: a = 4.120 Å and c = 6.883 Å (Maslen et al., Acta Crystallographica B, 1996; COD 2101549). The relaxed volume is 0.5% larger. In the measured cell, the relaxed fractional coordinates put every atom within 0.01 Å of its measured place."], "notes_on_the_results": {"notes": ["Relaxed LaOCl: space group P4/nmm, 6 atoms in the primitive cell, 19.58 Å³ per atom, 5.38 g/cm³", "Neighbours: La has 4 O at 2.39 Å and 5 Cl (1 at 3.17 and 4 at 3.21 Å) [1 more Cl at 3.77 Å]. O has 4 La at 2.39 Å. Cl has 5 La (1 at 3.17 and 4 at 3.21 Å). The shortest La–La distance is 3.78 Å.", "Formation energy: −3.548 eV per atom, from double hcp La (space group P6_3/mmc), O₂ molecules and Cl₂ molecules.", "Magnetism: no moments.", "r²SCAN had relaxed the crystal to 19.64 Å³ per atom.", "Band gap (r²SCANh): 5.48 eV, direct, at Γ. On this structure r²SCAN's gap is 4.58 eV, and direct."]}, "run_times": {"this_calculation": ["r²SCAN single point, 4 runs (6 atoms): from 4 s (32 k-points) to 6 s (384 k-points) on 4 vCPUs (AMD EPYC), summing to 21 s.", "r²SCAN relaxation (6 atoms, 72 k-points, 6 steps): 10 s on 4 vCPUs (AMD EPYC).", "r²SCANh relaxation (6 atoms, 32 k-points, 4 steps): 15 s on 16 vCPUs (Intel Xeon).", "r²SCAN single point with band energies, 2 runs (6 atoms, 72 k-points): 3 s (bands at 10 k-points) and 4 s (bands at 63 k-points) on 4 vCPUs (AMD EPYC).", "r²SCANh single point with band energies (6 atoms, 75 k-points, bands at 1 k-point): 13 s on 16 vCPUs (AMD EPYC).", "Together these used 10 vCPU-minutes."]}}